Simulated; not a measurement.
{"material": "amorphous Y₉₁Al₉ oxide", "family": "amorphous high-κ oxides", "design": {"base": "Y", "second": "Al", "second_percent": 9, "third": null, "third_percent": 0, "fourth": null, "fourth_percent": 0, "nitrogen": 0}, "nominal_atomic_percent": {"Al": 3.6, "O": 60.0, "Y": 36.4}, "method": "One cell of this glass, which learned potentials quenched from the melt and DFT then relaxed. One cell's values scatter about the glass's. Springs kept the hot anions from pairing. So fast a quench leaves more disorder than a real glass has, and the composition may really crystallise or unmix. VASP then calculated the cells in r²SCAN+rVV10 at one k-point, without spin. A cell counts as relaxed if no force is over 0.15 eV/Å. A learned potential proposes how the ions follow a strain or a field, and directions in which it slides are pinned. That can leave one cell's modulus a fifth too high. The moduli are Voigt's averages, an upper bound. Neighbours are counted within 1.32 times the cation's usual distance to its three nearest anions, and their means are over the cations. The mean bond length averages each kind of bond's median. The formation energy is from the elements' crystals and molecules, whose runs had their own cutoff and k-meshes, with no correction. The electrons' responses are plain r²SCAN's. The spectrum is of independent electrons on a finer mesh, with the empty bands raised by HSE06's shift. Tauc's line is fitted where α is 30,000 to 200,000 per cm, and no gap is given where it ends well below the cells' lowest transitions. The index is at 633 nm, from ε∞ in a finite field, with that spectrum's dispersion.", "check_against_measurements": {"summary": "Against measurements on dense films and bulk glasses of oxides and oxynitrides, this method's mean error, and its root-mean-square error in a change, were: density 1% low and 5% (45 cases); Young's modulus 18% low and 21% (29 cases); index 1% high and 3% (34 cases); dielectric constant κ 3% low and 37% (76 cases); Tauc gap 13% low and 23% (31 cases, and 1 with no value). Over amorphous materials of all sorts, they were 1% high and 2% for 50 bond lengths, and 1% high and 13% for 53 coordination numbers. No formation energy or thermal conductivity was compared.", "properties": {"density": {"bar": "met", "least_change_taken_as_resolved": "12%"}, "Young's modulus": {"bar": "missed, with an error in a change of 21% (23% among films), against a bar of 11% and 64% for predicting no change", "least_change_taken_as_resolved": "26%"}, "refractive index": {"bar": "missed, with an error in a change of 4.1% among films, against a bar of 3.5% and 19% for predicting no change", "least_change_taken_as_resolved": "7%"}, "dielectric constant κ": {"bar": "missed, with an error in a change of 37% (45% among films), against a bar of 15% and 90% for predicting no change", "least_change_taken_as_resolved": "57%"}, "Tauc gap": {"bar": "missed, with an error in a change of 23%, against a bar of 9% and 39% for predicting no change", "least_change_taken_as_resolved": "26%"}, "mean bond length": {"bar": "missed, with an error in a change of 2.7% among films, against a bar of 2% and 22% for predicting no change", "least_change_taken_as_resolved": "4%"}, "mean coordination number": {"bar": "missed, with an error in a change of 13% (15% among films), against a bar of 10% and 69% for predicting no change", "least_change_taken_as_resolved": "17%"}}}, "atoms_in_the_cell": {"Al": 4, "O": 60, "Y": 36}, "density_g_per_cm3": 4.946, "youngs_modulus_gpa": 115.91, "mean_coordination": 5.825, "mean_bond_length_angstrom": 2.246, "formation_energy_ev_per_atom": -3.762, "static_dielectric_constant": 15.927, "refractive_index": 1.959, "tauc_gap_ev": 5.213, "bulk_modulus_gpa": 108.924, "shear_modulus_gpa": 43.817, "electronic_dielectric_constant": 3.733, "hse06_gap_between_levels_at_gamma_ev": 4.851, "failures": [], "structure_from_the_learned_potential": {"cubic_cell_side_angstrom": 11.271, "positions_angstrom": {"Al": [[6.481, 2.616, 9.022], [2.003, 8.436, 8.027], [7.055, 9.499, 1.488], [10.559, 0.059, 7.417]], "O": [[5.556, 1.72, 10.237], [3.055, 9.832, 7.741], [8.762, 8.739, 9.046], [8.93, 5.736, 8.847], [3.703, 4.909, 11.031], [3.055, 10.921, 10.778], [8.501, 4.093, 6.577], [8.181, 2.885, 9.473], [0.866, 8.445, 9.4], [6.014, 4.301, 8.649], [6.34, 6.451, 10.932], [9.066, 1.024, 7.235], [2.775, 4.69, 5.151], [5.93, 1.681, 7.632], [11.255, 0.375, 0.581], [1.987, 2.637, 0.225], [1.166, 5.895, 0.777], [10.02, 9.717, 6.826], [6.414, 5.627, 2.914], [1.895, 2.639, 3.155], [11.065, 8.555, 0.96], [3.072, 1.446, 8.552], [2.913, 1.707, 5.608], [10.853, 0.014, 9.177], [6.118, 7.152, 8.392], [5.386, 3.076, 5.17], [2.964, 4.442, 8.338], [2.304, 9.223, 1.911], [6.865, 8.96, 5.678], [6.594, 3.535, 0.741], [0.338, 5.534, 8.633], [11.259, 2.87, 9.731], [6.097, 8.624, 2.707], [0.106, 4.018, 6.252], [3.863, 11.133, 3.701], [0.635, 0.604, 6.483], [5.867, 10.06, 0.24], [9.255, 5.06, 0.745], [8.276, 11.202, 10.714], [5.971, 6.402, 5.656], [11.055, 1.023, 3.45], [4.846, 1.251, 1.684], [3.582, 6.506, 3.019], [9.715, 9.719, 3.523], [8.223, 8.599, 0.604], [4.003, 9.05, 5.189], [3.917, 7.632, 10.995], [7.346, 0.306, 5.146], [0.907, 7.759, 6.756], [1.141, 9.738, 4.477], [6.028, 9.872, 8.31], [0.652, 6.893, 3.748], [4.098, 4.003, 2.431], [11.021, 4.238, 3.022], [3.237, 7.147, 7.871], [8.981, 2.007, 1.421], [9.296, 6.822, 6.133], [8.562, 2.898, 4.137], [8.993, 6.183, 3.387], [7.213, 11.002, 2.411]], "Y": [[7.876, 10.31, 7.114], [0.835, 2.267, 5.073], [8.891, 0.642, 3.512], [10.325, 7.423, 8.185], [9.619, 1.524, 10.437], [1.476, 0.965, 10.022], [9.835, 4.831, 4.879], [2.527, 10.813, 5.789], [10.666, 8.479, 5.088], [9.871, 9.667, 10.713], [7.289, 7.3, 4.085], [4.502, 5.968, 9.322], [5.823, 10.271, 4.226], [4.895, 6.165, 1.268], [1.762, 5.582, 6.889], [1.839, 7.976, 0.092], [3.953, 2.057, 3.635], [6.787, 8.481, 10.051], [1.55, 4.485, 10.257], [2.549, 8.18, 3.811], [8.058, 4.105, 2.304], [1.941, 4.935, 2.973], [7.409, 5.852, 7.248], [4.846, 5.069, 4.366], [6.895, 1.166, 0.698], [5.013, 8.352, 6.951], [10.107, 3.934, 8.153], [10.487, 6.524, 1.804], [4.239, 2.954, 0.452], [0.17, 2.371, 1.78], [7.385, 2.313, 5.978], [0.295, 10.256, 2.424], [4.024, 10.494, 1.353], [4.529, 11.246, 9.158], [3.971, 2.838, 7.152], [7.747, 4.923, 10.523]]}}, "structure_relaxed_by_dft": {"cubic_cell_side_angstrom": 11.275, "positions_angstrom": {"Al": [[6.48, 2.615, 9.019], [2.009, 8.438, 8.038], [7.06, 9.514, 1.488], [10.561, 0.057, 7.415]], "O": [[5.559, 1.733, 10.245], [3.059, 9.839, 7.755], [8.771, 8.74, 9.052], [8.93, 5.737, 8.85], [3.701, 4.884, 11.02], [3.066, 10.962, 10.798], [8.505, 4.097, 6.58], [8.175, 2.88, 9.481], [0.87, 8.441, 9.41], [6.011, 4.294, 8.632], [6.342, 6.448, 10.927], [9.077, 1.034, 7.231], [2.772, 4.712, 5.144], [5.934, 1.666, 7.636], [11.249, 0.366, 0.579], [1.966, 2.638, 0.226], [1.167, 5.887, 0.785], [10.019, 9.72, 6.827], [6.417, 5.631, 2.915], [1.896, 2.631, 3.151], [11.074, 8.554, 0.966], [3.08, 1.454, 8.562], [2.918, 1.712, 5.61], [10.85, 0.006, 9.175], [6.121, 7.153, 8.393], [5.388, 3.087, 5.178], [2.952, 4.441, 8.332], [2.307, 9.229, 1.909], [6.873, 8.963, 5.679], [6.59, 3.557, 0.749], [0.335, 5.54, 8.636], [11.261, 2.864, 9.722], [6.094, 8.648, 2.711], [0.106, 4.011, 6.259], [3.856, 11.133, 3.704], [0.642, 0.605, 6.495], [5.871, 10.067, 0.238], [9.262, 5.068, 0.743], [8.279, 11.203, 10.721], [5.971, 6.414, 5.653], [11.063, 1.014, 3.455], [4.858, 1.256, 1.697], [3.589, 6.511, 3.003], [9.708, 9.716, 3.52], [8.23, 8.608, 0.611], [4.004, 9.061, 5.196], [3.906, 7.605, 10.971], [7.348, 0.309, 5.149], [0.917, 7.775, 6.756], [1.141, 9.74, 4.477], [6.03, 9.874, 8.313], [0.65, 6.905, 3.746], [4.092, 4.003, 2.428], [11.02, 4.236, 3.028], [3.237, 7.146, 7.869], [8.99, 2.014, 1.426], [9.313, 6.82, 6.144], [8.566, 2.901, 4.14], [8.992, 6.177, 3.392], [7.223, 11.017, 2.41]], "Y": [[7.874, 10.317, 7.118], [0.835, 2.263, 5.076], [8.896, 0.647, 3.517], [10.326, 7.429, 8.179], [9.626, 1.519, 10.436], [1.475, 0.966, 10.006], [9.84, 4.834, 4.89], [2.532, 10.818, 5.795], [10.673, 8.481, 5.09], [9.887, 9.673, 10.719], [7.288, 7.311, 4.074], [4.502, 5.965, 9.323], [5.827, 10.279, 4.232], [4.899, 6.121, 1.258], [1.755, 5.591, 6.893], [1.838, 7.971, 0.104], [3.957, 2.063, 3.642], [6.803, 8.484, 10.052], [1.546, 4.485, 10.256], [2.561, 8.183, 3.812], [8.07, 4.112, 2.308], [1.942, 4.936, 2.962], [7.41, 5.856, 7.252], [4.845, 5.08, 4.366], [6.901, 1.184, 0.699], [5.015, 8.352, 6.957], [10.107, 3.935, 8.154], [10.491, 6.531, 1.814], [4.215, 2.927, 0.446], [0.165, 2.37, 1.782], [7.385, 2.317, 5.985], [0.294, 10.253, 2.426], [4.029, 10.498, 1.363], [4.54, 11.252, 9.175], [3.978, 2.844, 7.16], [7.749, 4.919, 10.528]]}}, "run_times": ["melt and quench on the learned potential PET-MAD-S 1.6 (with VASP's single points, to correct its pressure), 6 runs (100 atoms): 5,795 to 10,186 s each on 4 vCPUs (AMD EPYC).", "r²SCAN+rVV10 relaxation in VASP, 6 runs (100 atoms): 400 to 1,085 s each on 16 vCPUs (AMD EPYC).", "r²SCAN response to a field in VASP, 4 runs (100 atoms): 1,410 to 2,270 s each on 16 vCPUs (AMD EPYC, Intel Xeon).", "r²SCAN+rVV10 force constants in VASP, 4 runs (100 atoms): 630 to 756 s each on 16 vCPUs (AMD EPYC, Intel Xeon).", "r²SCAN+rVV10 elastic constants in VASP, 6 runs (100 atoms): 788 to 1,723 s each on 16 vCPUs (AMD EPYC, Intel Xeon).", "HSE06 levels in VASP, 4 runs (100 atoms): 346 to 524 s each on 16 vCPUs (AMD EPYC).", "r²SCAN optical spectrum in VASP, 4 runs (100 atoms): 861 to 1,380 s each on 16 vCPUs (AMD EPYC, Intel Xeon)."]}